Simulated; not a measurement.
{"formula": "Sr5Au6", "space_group": "Cmmm", "property": "relaxed structure and formation energy", "method": {"name": "r²SCAN", "program": "dft", "known_error": "On alloys and other crystals with few anions or none in our tests, it missed measured formation enthalpies by 0.05 eV per atom and volumes by 1.5% on average. Its competing phases and elements may have used any of our builds. Put on one zero, their energies agreed within 0.13 meV per atom in nine of ten, but about one magnetic run in fifty ended in another state."}, "notes": ["A learned potential took the relaxation's first steps, and DFT finished it. No distortion of lower symmetry was looked for, except any that an order of spins or orbitals brings, so the crystal may be unstable against one.", "The values with spin–orbit coupling rest on a further run, with no atom moved. All the others leave it out.", "The hull is built from a list of measured and predicted phases of these elements, in the same method. Most of those were relaxed by a learned potential and then loosely by DFT, which in a few left the potential's cell as it was.", "In our tests the cohesive energies of 22 transition metals missed by 0.4 eV per atom on average, and a compound carries its elements' errors in proportion.", "The states at the Fermi level are averaged over about 0.1 eV.", "A label such as Sr1 counts that element's sites, in the structure's order.", "The formation energy is relative to fcc Sr (ferromagnetic in r²SCAN, unlike the real metal; the moments lower that metal by about 8 meV per Sr atom) and fcc Au.", "Our list of phases has no other structure of this formula, so none was compared."], "structure": {"cell": {"a": 4.617, "b": 32.05, "c": 4.256}, "sites": [["Sr", "2a", 0, 0, 0], ["Sr", "4i", 0, 0.3839, 0], ["Sr", "4j", 0, 0.1982, 0.5], ["Au", "4i", 0, 0.2782, 0], ["Au", "4j", 0, 0.0958, 0.5], ["Au", "4j", 0, 0.4574, 0.5]], "relaxed_in": "r²SCAN", "before_relaxation": {"source": "a guess, made by putting other elements into another crystal's structure, and relaxing or resizing it with learned potentials", "space_group": "Cmmm", "cell": {"a": 4.613, "b": 31.927, "c": 4.259}, "sites": [["Sr", "2a", 0, 0, 0], ["Sr", "4i", 0, 0.3838, 0], ["Sr", "4j", 0, 0.1982, 0.5], ["Au", "4i", 0, 0.2787, 0], ["Au", "4j", 0, 0.0947, 0.5], ["Au", "4j", 0, 0.4576, 0.5]]}}, "values": {"formation_energy_eV_per_atom": -0.814, "energy_above_hull_meV_per_atom": 2, "cohesive_energy_eV_per_atom": 3.5, "band_gap_eV": 0.0, "states_at_fermi_level_per_eV_per_atom": 0.41, "unenhanced_sommerfeld_coefficient_mJ_per_K2_per_mol_of_atoms": 0.96, "density_g_per_cm3": 8.54, "volume_Å3_per_atom": 28.63, "magnetic_order": "none", "formation_energy_with_spin_orbit_eV_per_atom": -0.807, "band_gap_with_spin_orbit_eV": 0.0, "states_at_fermi_level_with_spin_orbit_per_eV_per_atom": 0.43, "dimensions_of_bonding": 3, "is_polar": false, "nearest_neighbours_Å": {"Au–Au": 2.73, "Sr–Au": 3.17}, "neighbours": {"Sr1": "12 Au (8 at 3.42 and 4 at 3.74 Å)", "Sr2": "7 Au (2 at 3.17, 4 at 3.21 and 1 at 3.39 Å) and 4 Sr at 4.10 Å", "Sr3": "7 Au (4 at 3.23, 1 at 3.28 and 2 at 3.33 Å) and 6 Sr (2 at 4.04 and 4 at 4.10 Å)", "Au1": "2 Au at 2.93 Å (104° apart) and 7 Sr (4 at 3.23, 2 at 3.33 and 1 at 3.39 Å)", "Au2": "2 Au at 2.87 Å (107° apart) and 7 Sr (4 at 3.21, 1 at 3.28 and 2 at 3.74 Å)", "Au3": "3 Au (1 at 2.73 and 2 at 2.87 Å) and 6 Sr (2 at 3.17 and 4 at 3.42 Å)"}, "lowest_mixture_of_other_formulas": [{"formula": "Sr3Au4", "space_group": "Immm", "share_of_atoms": 0.636, "formation_energy_eV_per_atom": -0.812, "structure_is_by_analogy": true}, {"formula": "SrAu", "space_group": "P2_1/m", "share_of_atoms": 0.364, "formation_energy_eV_per_atom": -0.822, "structure_is_from": "the Materials Project"}], "energy_above_that_mixture_meV_per_atom": 2}, "notes_on_the_results": {"notes": ["The relaxed crystal is itself among the listed phases, one built by analogy with a form of Ba₅Au₆.", "No lower state came from starting with parallel or opposed spins."]}, "run_times": {"relaxation_and_ground_state": ["The learned potential PET-MAD, first guess at the structure, which DFT may not use (11 atoms): 10 s on 4 vCPUs (Intel Xeon).", "r²SCAN single point, 12 runs (11 atoms): from 12 s (112 k-points, light settings) to 37 s (112 k-points, spin-polarised, light settings) on 4 vCPUs (AMD EPYC), summing to 4.7 min.", "r²SCAN single point (22 atoms, 60 k-points, spin-polarised, light settings): 21 s on 16 vCPUs (AMD EPYC).", "r²SCAN relaxation, 2 runs (11 atoms, 4 steps): 12 s (128 k-points) and 20 s (288 k-points) on 16 vCPUs (AMD EPYC).", "r²SCAN single point with band energies (11 atoms, 140 k-points, bands at 152 k-points): 20 s on 16 vCPUs (AMD EPYC).", "r²SCAN single point with density of states (11 atoms, 77 k-points, 616-point k-mesh for the density of states): 18 s on 16 vCPUs (AMD EPYC).", "r²SCAN+SOC single point with density of states (11 atoms, 77 k-points, 616-point k-mesh for the density of states): 51 s on 16 vCPUs (AMD EPYC).", "Together these used 57 vCPU-minutes."]}}